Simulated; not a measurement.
{"formula": "NaCrSi2O6", "space_group": "C2/c", "property": "surface energy and band edges", "of": {"face": "(1 1 0)", "termination": "O, with CrO at 0.40 Å beneath it as cut"}, "method": {"name": "r²SCAN+U (U = 1 eV on Cr) on a slab, with HSE06 for the band edges that are marked so", "program": "dft", "known_error": "Magnets with a gap are untested, and on ten faces of other crystals ionisation energies were on average 0.8 eV too low in r²SCAN and 0.4 eV off in HSE06, and up to 1.7 and 1.1 too low. No slab in those tests had a U."}, "notes": ["The slab was started in the crystal's magnetic order, and no other was tried at the face.", "The band edges are the crystal's own, and leave out the face's states in the gap.", "The moments are sizes, for each element's outermost atoms, however deep those lie. Each is within a sphere whose radius is about 0.4 of its atom's shortest bond, so a change in that bond at the face changes the value by that alone.", "The cut breaks 12.0 Cr–O (2.01 to 2.05 Å) and 6.0 Na–O (2.37 Å) bonds per nm², for the two new faces together.", "With a U, the d or f electrons at a face may have several states, and no other was sought.", "The slab is bare and stoichiometric. A learned potential (PET-OMat) chose its cut and starting positions, from which r²SCAN+U relaxed it, with its middle held. A reconstruction may have been missed.", "The remaining notes are on the crystal's structure and ground state.", "In our tests on oxides, the gap in r²SCAN with a U missed measured ones by 0.5 eV on average, and was about as often too wide as too narrow.", "r²SCAN+U can choose the wrong magnetic order, or give one to a crystal that really has none."], "caution": "The crystal's structure or ground state is in some doubt; see the notes after the results.", "structure": {"cell": {"a": 9.593, "b": 8.714, "c": 5.28, "beta": 107.68}, "sites": [["Na", "4e", 0, 0.2006, 0.25], ["Cr", "4e", 0, 0.5924, 0.25], ["Si", "8f", 0.2072, 0.0916, 0.7648], ["O", "8f", 0.114, 0.4201, 0.1375], ["O", "8f", 0.1393, 0.2589, 0.6944], ["O", "8f", 0.1467, 0.0097, 0.9899]], "relaxed_in": "r²SCAN+U (U = 1 eV on Cr)", "starting_structure": "a measured one from the Crystallography Open Database", "slab": {"atoms": 60, "thickness_A": 18.9, "surface_cell": {"a": 5.28, "b": 6.48, "gamma": 77.0}}}, "values": {"surface_energy_J_per_m2": 1.18, "ionisation_energy_eV": 6.65, "electron_affinity_eV": 3.37, "ionisation_energy_hse06_eV": 7.58, "electron_affinity_hse06_eV": 2.74, "gap_at_face_eV": 2.47, "filled_surface_states_above_valence_top_eV": 0.47, "empty_surface_states_below_conduction_bottom_eV": 0.34, "tensile_surface_stress_averaged_over_directions_N_per_m": 0.6, "outer_atoms_move_out_from_slab_middle_A": {"O": 0.05}, "moment_within_spheres_of_topmost_atoms_μB": {"Cr": 2.31}, "their_moment_within_spheres_in_the_crystal_μB": {"Cr": 2.42}}, "ground_state": {"method": "r²SCAN+U", "program": "dft", "energy_above_hull_meV_per_atom": 0, "magnetic_order": "ferromagnetic", "kind_of_order_is_decided_in_this_method": false}, "notes_on_the_results": {"notes": ["The remaining notes are on the crystal's structure and ground state.", "The magnetic order is undecided, since the lowest states are too close to rank with confidence.", "The gap depends on the order: in r²SCAN+U and on the same k-points, another state, with opposed spins and no net moment, has a gap that is 0.12 eV wider."]}, "run_times": {"this_property": ["The learned potential PET-OMat, first guess at the structure, which DFT may not use (20 atoms): 7 s on 4 vCPUs (Intel Xeon).", "The learned potential PET-OMat, screening and relaxations of candidate slabs, 4 runs: from 1.8 min (at most 96 atoms, 1 face) to 12 min (at most 200 atoms, 4 faces) on 16 vCPUs (AMD EPYC), summing to 25 min.", "r²SCAN+U relaxation in a fixed cell, 4 runs (spin-polarised, cell with vacuum): from 30 s (40 atoms, 12 k-points, 5 steps) to 1.9 min (100 atoms, 8 k-points, 7 steps) on 16 vCPUs (AMD EPYC), summing to 5.0 min.", "r²SCAN+U relaxation in a fixed cell, 2 runs (60 atoms, spin-polarised, cell with vacuum): 6 s (8 k-points, 5 steps) and 6 s (9 k-points, 6 steps) on one H100 GPU.", "r²SCAN+U single point, 3 runs (spin-polarised): from 14 s (20 atoms, 4×4×4 k-mesh) to 74 s (40 atoms, 16 k-points, cell with vacuum) on 4 vCPUs, summing to 1.9 min.", "r²SCAN+U single point, 12 runs (spin-polarised): from 15 s (40 atoms, 6 k-points, cell with vacuum) to 7.5 min (100 atoms, 77 k-points, cell with vacuum) on 16 vCPUs, summing to 17 min.", "r²SCAN+U single point with band energies, 3 runs (spin-polarised, cell with vacuum): from 93 s (60 atoms, 16 k-points, bands at 29 k-points) to 3.0 min (100 atoms, 12 k-points, bands at 29 k-points) on 16 vCPUs (AMD EPYC), summing to 6.9 min.", "r²SCAN+U single point with band energies, 2 runs (20 atoms, bands at 1 k-point, spin-polarised): 12 s (30 k-points) and 15 s (36 k-points) on 4 vCPUs (AMD EPYC).", "HSE06 single point with band energies (20 atoms, 30 k-points, bands at 3 k-points, spin-polarised): 28 s on 16 vCPUs (AMD EPYC).", "HSE06 single point, 3 runs (spin-polarised, cell with vacuum): from 73 s (40 atoms, 6 k-points) to 2.7 min (60 atoms, 6 k-points) on 16 vCPUs (AMD EPYC), summing to 5.8 min.", "Together these used 16 vCPU-hours and 11 s of an H100.", "These runs were for 4 cuts of its faces together."]}}